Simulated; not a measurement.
{"step": "TaCl5* + AlI2* → TaCl4* + AlClI2*", "face": "Al₃Ta(110)", "about": "Part of a network of reactions for the thermal atomic layer deposition of Al3Ta on itself. The slab was cut from the crystal at rev-vdW-DF2's lattice (a = 3.846, c = 8.550 Å), and is 8.1 Å thick, with its lowest 57% of atoms held and Al outermost. In rev-vdW-DF2 it had the lowest surface energy of 23 endings of 9 low-index faces that aren't polar, each in its smallest cell, at chemical potentials midway between those of the film's equilibria with its two neighbouring solids. In rev-vdW-DF2's tests of this slab with Cl, CO and an adatom, a finer k-mesh than the energies' moved an energy of adsorption by up to 0.01 eV (0.7%), a wider cell (where the site was the same) by 0.01 eV (0.6%), and more held layers by 0.04 eV (2.3%), where the percentages are of those energies' mean size.", "method": "Plane-wave PAW DFT in our DFT code. rev-vdW-DF2 made the structures and vibrations, from starts that learned potentials proposed, and r²SCAN+rVV10, optB88-vdW and RPBE are single points on those structures. optB88-vdW is close kin to rev-vdW-DF2, so their agreement shows little, and RPBE has no dispersion, so it binds large fragments too weakly. A star marks what is adsorbed. Each fragment is alone in its cell on a clean face, where a film that grows is crowded and rough. Energies are electronic, with no zero-point energy unless they say so. The slab is Al66Ta18, with its lowest 48 atoms held, in a cell of 1.40 nm² by 25 Å, with a dipole correction. Its k-mesh is 2×2 shifted for structures and 3×3 for energies, which are extrapolated from a Gaussian smearing of 0.2 eV. Each energy had a search for lower electronic states. rev-vdW-DF2's also tested for a magnet, and the other methods have spin only where it found one. Wavenumbers are with the slab held still, so by the reduced mass the stretch of a bond to one of its atoms is too low, by up to about half where that atom is much the lighter. Reactants and products are each at their lowest found, and apart, from runs that aren't among those timed here. For a metal complex that any cycle doses, a whole silane, H2, O2, O3 and N2O, that is only among the forms in which it lands from the gas. Atoms count as bonded within 1.22 times the sum of their covalent radii plus 0.1 Å, and hollows of different stacking aren't told apart.", "search": "The learned potential PET-MAD began 18 scans and 40 guesses with the bonds half made, and refined the lowest, which it also tried at 24 other places. Another learned potential climbed from 32 copies of the lowest tops. DFT tried 4 of the lowest paths, and a lower one may exist. Moves between sites and conformers are taken to be faster than the step. One calculator jumped between all these structures, which is the likely cause of any warning on its trajectory's energy.", "known_errors": ["Against 15 barriers of small molecules on Ru, Rh, Ir and NiAl, derived from measurements (three are those of functionals that match molecular beams, one of them RPBE), the mean absolute error was 0.41 eV (46% of the mean size) in rev-vdW-DF2, 0.50 (55%) in r²SCAN+rVV10, 0.35 (39%) in optB88-vdW and 0.16 (18%) in RPBE. On average rev-vdW-DF2 put the 7 from the gas 0.56 eV (77%) too low, the 5 splittings on the surface 0.29 eV (31%) too low and the 3 recombinations 0.28 eV (22%) too high. In rev-vdW-DF2, 29 differences between them of over 0.2 eV (0.87 on average) were 58% off, and 86% had the right sign. So rev-vdW-DF2 missed our pass mark (0.2 eV and 25%, with differences under 50% off and 85% right in sign). RPBE met it. Trends between faces are barely tested. No measured case had a halogen, a precursor or a large ligand, or was on Mo or a silicide.", "In all 26 whole reactions that were checked against tabulated enthalpies (of metal halides, carbonyls and RuO₄), all four methods put the way from the gaseous precursor to the film too far uphill, by a mean 1.6 to 1.9 eV a molecule (47% to 57% of the mean size). Their spread doesn't show this error, and how it's shared among the steps is unknown.", "A random 162 steps were searched again on PET-MAD alone, about three times as hard and from another seed. In rev-vdW-DF2 its top was over 0.1 eV lower (about 14% of a typical barrier) in 24, and that much higher in 11. Only 10 of the lower ones were converged saddles that lead to the products, and those were at most 0.5 eV lower.", "As a test of the program alone, VASP made r²SCAN+rVV10 single points on the same structures for 1099 steps of smaller fragments without spin. Its barriers differed from our DFT code's by a mean 0.004 eV (0.6% of their mean size), and by at most 0.03."], "outcome": "The top is a saddle that was converged on DFT's forces, with a negative curvature along its mode. DFT relaxations from its two sides gave the structures before and after it. Those could stop at 0.05 eV/Å, so either may be a shelf and no true minimum.", "top_above_the_reactants_eV": {"rev-vdW-DF2": 0.1, "r²SCAN+rVV10": 0.07, "optB88-vdW": 0.09, "RPBE": 0.29, "range": "0.22 eV, 160% of their mean size (0.03 eV without RPBE)"}, "reaction_energy_eV": {"rev-vdW-DF2": -1.37, "r²SCAN+rVV10": -1.33, "optB88-vdW": -1.34, "RPBE": -1.24, "range": "0.13 eV, 10% of their mean size (0.04 eV without RPBE)", "signs": "agree"}, "rates": {"about": "By transition-state theory, at kT/h over the highest in free energy of the top and the two sides, with no tunnelling, diffusion or count of equivalent paths. Where two fragments meet, a constant is per site, and is to be multiplied by both coverages. The adsorbate's atoms vibrate harmonically on a rigid slab, with imaginary modes and those under 50 cm⁻¹ raised to that, which understates the entropy of what is loosely bound.", "°C": [200, 300, 400], "forward": {"rev-vdW-DF2_zero_point_change_to_the_top_eV": -0.01, "rev-vdW-DF2_prefactor_over_the_top_at_300_°C_per_s": "1.8e+12", "log10_rate_constant_per_s": {"rev-vdW-DF2": [11.3, 11.5, 11.6], "r²SCAN+rVV10": [11.6, 11.7, 11.8], "optB88-vdW": [11.4, 11.6, 11.7], "RPBE": [9.3, 9.8, 10.2], "range": [2.3, 1.9, 1.6], "range_without_RPBE": [0.3, 0.2, 0.2]}}, "backward": {"rev-vdW-DF2_zero_point_change_to_the_top_eV": 0.0, "rev-vdW-DF2_prefactor_over_the_top_at_300_°C_per_s": "2.8e+12", "log10_rate_constant_per_s": {"rev-vdW-DF2": [-3.2, -0.4, 1.5], "r²SCAN+rVV10": [-2.4, 0.2, 2.0], "optB88-vdW": [-2.8, -0.1, 1.8], "RPBE": [-3.9, -1.0, 1.0], "range": [1.5, 1.2, 1.0], "range_without_RPBE": [0.8, 0.6, 0.5]}}}, "in_rev-vdW-DF2": {"apart": {"TaCl5*": "Ta to 4 Al and 1 Ta; Cl to 1 Al (×4)", "AlI2*": "Al to 4 Al and 1 Ta; I to 1 Al (×2)", "AlClI2*": "Al to 4 Al and 1 Ta; Cl to 1 Al; I to 1 Al (×2)", "TaCl4*": "Ta to 4 Al and 1 Ta; Cl to 1 Al (×4)"}, "along_the_path": {"before": {"eV_against_the_top_on_the_structures_mesh": -0.12, "parting_Ta1–Cl2_Å": 2.52, "forming_Cl2–Al7_Å": 3.18, "bonded": "Ta to 4 Al and 1 Ta; Cl to 1 Al (×4); Al to 4 Al and 1 Ta; I to 1 Al"}, "top": {"eV_against_the_top_on_the_structures_mesh": 0.0, "parting_Ta1–Cl2_Å": 3.01, "forming_Cl2–Al7_Å": 2.41, "bonded": "Ta to 4 Al and 1 Ta; Cl to 1 Al (×4); Al to 4 Al and 1 Ta; I to 1 Al (×2)"}, "after": {"eV_against_the_top_on_the_structures_mesh": -1.04, "parting_Ta1–Cl2_Å": 4.85, "forming_Cl2–Al7_Å": 2.18, "bonded": "Ta to 4 Al and 1 Ta; Cl to 1 Al (×4); Al to 4 Al and 1 Ta; I to 1 Al (×2)"}}, "at_the_top": {"bonds_to_the_slab_Å": {"Ta1–Ta(s)": [2.99], "Ta1–Al(s)": [3.08, 3.09, 3.15, 3.17], "Cl2–Al(s)": [2.41], "Cl3–Al(s)": [2.34], "Cl4–Al(s)": [2.38], "Cl6–Al(s)": [2.3], "Al7–Ta(s)": [2.67], "Al7–Al(s)": [2.9, 2.9, 3.01, 3.02], "I8–Al(s)": [2.99], "I9–Al(s)": [2.91]}, "own_bonds_Å": {"Ta1–Cl2": 3.01, "Ta1–Cl3": 2.46, "Ta1–Cl4": 2.5, "Ta1–Cl5": 2.38, "Ta1–Cl6": 2.54, "Cl2–Al7": 2.41, "Al7–I8": 2.66, "Al7–I9": 2.68}, "bader_charge_e": -2.23, "bader_charges_e": {"Ta1": 1.47, "Cl2": -0.85, "Cl3": -0.71, "Cl4": -0.74, "Cl5": -0.55, "Cl6": -0.76, "Al7": 1.26, "I8": -0.67, "I9": -0.68}, "work_function_eV": {"clean": 4.01, "with_it": 4.79}, "d_band_centre_of_the_bonded_atoms_when_clean_eV": 0.47, "moment_of_the_cell_μB": 0.95, "largest_move_of_a_slab_atom_Å": 0.12, "wavenumbers_cm-1": "31i 26 32 38 45 55 60 66 76 86 94 102 105 111 119 147 166 197 211 218 247 259 261 270 284 305 314", "structure_Å": "Ta1 0.00 0.00 1.84; Cl2 -1.22 2.70 2.35; Cl3 1.43 -1.92 2.41; Cl4 1.92 1.54 2.28; Cl5 -0.34 0.27 4.18; Cl6 -1.90 -1.64 2.29; Al7 -2.87 4.21 1.45; I8 -4.81 3.01 2.82; I9 -2.13 6.35 2.89; Ta(s) -0.11 -0.01 -1.14; Al(s) -1.46 2.11 0.03; Al(s) 1.30 -2.19 0.09; Al(s) 1.33 2.14 0.06; Al(s) -1.51 -2.16 0.08; Ta(s) -2.83 4.27 -1.22; Al(s) -4.24 6.45 -0.04; Al(s) -4.24 2.09 0.03; Al(s) -1.43 6.47 0.07"}}, "doubts": ["Some of these results are doubtful; see the notes after them."], "notes_on_the_results": {"doubts": ["TaCl4* had the program's warning on its electronic state: unconfirmed state."]}, "run_times": ["a search for a fragment's poses with the learned potential PET-MAD (90 atoms): 1,023 s on 16 vCPUs (Intel Xeon).", "a search for a step's saddles with the learned potential PET-MAD (93 atoms): 1,530 s on 16 vCPUs (AMD EPYC).", "rev-vdW-DF2 search for a saddle and its ends in our DFT code, with the learned potential PET-MAD choosing the steps, 2 runs (93 atoms): 2,664 to 2,832 s each on 16 vCPUs (Intel Xeon).", "rev-vdW-DF2 relaxation of a slab in our DFT code (84 atoms): 35 s on 16 vCPUs (AMD EPYC).", "rev-vdW-DF2 single point on a slab in our DFT code, with a search for lower electronic states, 3 runs (84 to 93 atoms): 18 to 250 s each on 16 vCPUs (AMD EPYC).", "r²SCAN+rVV10 single point on a slab in our DFT code, with a search for lower electronic states, 2 runs (84 to 93 atoms): 126 to 302 s each on 16 vCPUs (AMD EPYC).", "optB88-vdW single point on a slab in our DFT code, with a search for lower electronic states, 2 runs (84 to 93 atoms): 29 to 200 s each on 16 vCPUs (AMD EPYC).", "RPBE single point on a slab in our DFT code, with a search for lower electronic states, 2 runs (84 to 93 atoms): 28 to 674 s each on 16 vCPUs (AMD EPYC, Intel Xeon).", "searches for saddles and their ends with a learned potential, and not DFT (93 atoms): 34 s on one shared H100.", "rev-vdW-DF2 force constants of an adsorbate by finite differences in our DFT code, 2 runs (93 atoms): 638 to 921 s each on 16 vCPUs (AMD EPYC)."]}